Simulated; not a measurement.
{"formula": "Ba3In2O6", "space_group": "I4/mmm", "property": "point defect", "of": {"defect": "Mg on In's site"}, "method": {"name": "r²SCAN supercell at one k-point, searched from several starting structures in PBEsol, relaxed in VASP, given its energies by single points in our DFT code, corrected for its size, and set against HSE06's band edges", "program": "VASP 6.6.1 for the supercells' structures, with our DFT code for their energies, our DFT code for the band edges and the permittivity, and pydefect 0.10.1 for the correction", "known_error": "Twenty-four acceptors' levels were 0.26 eV from measured ones on average, and mostly too deep, and localised holes were up to 0.8 eV too deep; formation energies were 0.5 eV off for Schottky and Frenkel pairs, nearly all in halides, and a like calculation of neutral oxygen vacancies was 0.8 eV off. All those tests but the oxygen vacancies' had VASP's energies for the supercells, and not our DFT code's. The cells weren't relaxed again in our DFT code, which would usually change the energies only slightly. A capture's relaxation and emission peak are more sensitive to that."}, "notes": ["Charges from +1 to −1 were calculated, in a supercell of 99 atoms whose images lie 12.6 Å apart. There, at one mean-value k-point, away from Γ, VASP relaxed eight defect structures with PBEsol, and then, with r²SCAN, the best at each charge that the defect held. A relaxation stops, often at its first step in the second functional, once it is predicted to gain under 4 meV more in the first or 8 meV in the second, and that gain is counted. One that runs out of steps may have up to 50 meV left. The size correction (after Kumagai and Oba) uses a static permittivity of 17 to 25 by axis.", "This Mg has no valence electron left to give once the defect's charge is −1, so at +1 the further holes are on the host's atoms, some of which may have formed a new bond. Only the nearest neighbours are listed, so longer bonds may be left out.", "The remaining notes are on the crystal's structure and ground state.", "The gap of an oxide of Zn, Cd, In or tetravalent Sn in r²SCAN is often half the real one."], "structure": {"cell": {"a": 4.203, "c": 21.653}, "sites": [["Ba", "2a", 0, 0, 0], ["Ba", "4e", 0, 0, 0.1831], ["In", "4e", 0, 0, 0.3977], ["O", "4e", 0, 0, 0.3016], ["O", "8g", 0, 0.5, 0.084]], "relaxed_in": "r²SCAN", "starting_structure": "a measured one from the Crystallography Open Database"}, "values": {"host_band_gap_eV": 2.1, "stable_charges": null, "transition_levels": [{"charges": "+1/0", "above_valence_band_eV": null, "below_conduction_band_eV": null}, {"charges": "0/-1", "above_valence_band_eV": null, "below_conduction_band_eV": null}], "formation_energy_with_fermi_level_at_valence_band_top_eV": {"+1": null, "0": 1.02, "-1": 1.68}, "formation_energy_with_fermi_level_in_mid_gap_eV": 0.63, "growth_for_these_energies": {"favours_the_defect": "most", "chemical_potentials_from_elements_at_0_K_eV": {"Mg": -4.85, "In": -3.35}, "in_equilibrium_with": ["O₂ gas at 1000 K and 1 bar", "solid BaO from the Materials Project", "solid MgO from the Materials Project"]}, "unpaired_electrons": {"+1": null, "0": 1, "-1": 0}, "capture_of_a_carrier": {"charge_before": 0, "captures": "electron", "zero_phonon_line_eV": 1.44, "relaxation_energy_eV": 0.82, "mean_phonon_energy_meV": 47, "huang_rhys_factor": 17.3, "classical_barrier_to_nonradiative_capture_eV": 0.12, "emission_peak_if_radiative_eV": 0.62, "emission_width_at_300_K_eV": 0.54}}, "ground_state": {"method": "r²SCAN", "program": "our DFT code", "energy_above_hull_meV_per_atom": 0, "magnetic_order": "none"}, "notes_on_the_results": {"notes": ["Aligned by the mean electrostatic potential, HSE06's valence-band top lies 0.57 eV below r²SCAN's, and its conduction-band bottom 0.19 eV above r²SCAN's, whose gap is 1.33 eV with the supercell's settings. Unless it is said below, a deep level stays put while those edges move, so its depth changes by that edge's shift.", "The formation energies and levels are from single points in our DFT code with r²SCAN, at the same k-point, on the structures that VASP relaxed: the perfect cell's and the defect's at charges of +1, 0 and −1, and also as the trapped hole distorts it. The elements' energies are our DFT code's too, as the chemical potentials are. The structures, the spins, the orbitals that decide which states count and the relaxation that follows a capture are VASP's. So are r²SCAN's own gap and band edges above, and the energy by which the perfect crystal traps a carrier, which therefore compares only roughly with the energies here.", "The level (+1/0) isn't settled, since if the localised hole comes out too deep, it comes out too near the valence band. At the level (0/−1) the hole is localised on a pair of O that were 2.92 Å apart. Its energy is taken from the orbital that it empties, in the distorted cell with that orbital filled, since r²SCAN would spread it out, and moves with the valence-band top from r²SCAN to HSE06.", "At a charge of −1, it has 5 O at 1.99 to 2.10 Å, where In had 5 O at 2.08 to 2.14 Å. At a charge of +1, it has 5 O at 1.94 to 2.08 Å, where In had 5 O at 2.08 to 2.14 Å, and one O atom has moved 1.1 Å off its site. At a charge of 0 the defect has the localised hole. It is shared by two O, which close from 2.92 to 2.69 Å and hold 39% of its orbital each.", "At a charge of 0 the defect can capture an electron from the conduction-band bottom, which frees 1.44 eV. The atoms then move, by 2.8 amu^½ Å in mass-weighted distance, and give 0.82 eV to phonons, so the emission peaks at 0.62 eV. Of that relaxation, 0.30 eV is the correction for the cell's size, mostly for the ions' polarisation beyond it. The motion and its forces are only those within the cell. By the forces that set off that motion, the phonons' mean energy is 47 meV, and so the Huang–Rhys factor is 17. That makes the band 0.46 eV wide at half its height in the cold, and 0.54 eV at 300 K. The two states' parabolas cross 0.12 eV up, which is the classical barrier to capture without light. Any error in HSE06's gap passes into these energies. Stiff modes rule the phonons' mean energy, so the Huang–Rhys factor is a lower bound. In our tests in GaN, this method's emission peaks were 0.15 to 0.9 eV too low.", "By this method a hole also traps itself in the perfect crystal, by 0.18 eV, so no more than the rest of its depth binds it to the defect.", "O₂ is taken as no richer than at 1000 K and 1 bar, and all else is at 0 K. With the Fermi level less than 0.41 eV below the conduction-band bottom its energy is below zero, so it would form until it had pushed the Fermi level back.", "With two or more holes, this defect may have a lower structure than the search found, since two O atoms can then bond, and not every pair was tried. So the values that this is likeliest to change aren't given, and the others are for the structures that were found."]}, "run_times": {"this_property": ["Our DFT code, r²SCAN single point, 6 runs: from 6 s (11 atoms, 64 k-points) to 3.3 min (99 atoms, 1 k-point, spin-polarised) on 4 vCPUs, summing to 9.7 min.", "Our DFT code, HSE06 single point with band energies (11 atoms, 147 k-points, bands at 2 k-points): 84 s on 16 vCPUs (AMD EPYC).", "Our DFT code, r²SCAN single point with band energies, 2 runs (11 atoms, 147 k-points): 13 s (bands at 19 k-points) and 22 s (bands at 4 k-points) on 4 vCPUs (Intel Xeon).", "Our DFT code, r²SCAN DFPT Γ-point phonons, permittivity and Born charges with their ground state (11 atoms, 100 k-points, further k-points of its own for the field's response): 35 s on 16 vCPUs (AMD EPYC).", "pydefect, finite-size charge corrections, 16 runs: 2 to 4 s each on 4 vCPUs, summing to 45 s.", "Its runs, timed or not, include those on the perfect crystal, and any on an element, but not those behind its hull of competing phases."]}}